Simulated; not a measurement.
{"formula": "ZnS", "space_group": "F-43m", "property": "the formation energy and the cohesive energy", "method": {"name": "the RPA on formation and cohesion, starting from the crystal as relaxed in r²SCAN", "program": "VASP 6.6.1", "as_run": ["VASP calculated the energy by the RPA, with exact exchange, on r²SCAN's orbitals, for the structure that r²SCAN relaxed, and moved no atom."], "by_quantity": ["formation energy, cohesive energy: RPA"], "in_general": "Exact exchange plus correlation in the random-phase approximation (RPA), on r²SCAN's orbitals, for the relaxed crystal, its elements and most free atoms, without vibrations. It takes metals and magnets. In our tests it missed 41 measured formation enthalpies by 0.05 eV per atom on average, and r²SCAN by 0.07. Twelve light insulators' cohesive energies were 0.1 to 0.4 eV per atom below the measurements in Goldzak et al. (2022). VASP gives the exchange and correlation energies. In a second check, our DFT code repeats them for the crystal and most elements, but no free atom. Our own scripts combine and extrapolate runs with several cutoffs, k-meshes, boxes and frozen cores.", "caveats": ["The error is judged from the changes with the k-mesh and from tests against a second program. The cohesive energy's error also has an allowance for the free atoms, which is largest, and partly a guess, for an open d shell. Both errors leave out the RPA's own error.", "The RPA's orbitals, r²SCAN's and not PBEsol's, were chosen here partly because they matched measured energies and volumes slightly better, in tests that may have included this crystal."]}, "notes": ["VASP calculated the energy by the RPA, with exact exchange, on r²SCAN's orbitals, for the structure that r²SCAN relaxed, and moved no atom.", "The error is judged from the changes with the k-mesh and from tests against a second program. The cohesive energy's error also has an allowance for the free atoms, which is largest, and partly a guess, for an open d shell. Both errors leave out the RPA's own error. Between two forms of one formula the elements cancel, which usually leaves an error of 0.01 to 0.025 eV per atom. The calculations went as far as 125 k-points for ZnS."], "structure": {"cell": {"a": 5.39}, "sites": [["Zn", "4a", 0, 0, 0], ["S", "4c", 0.25, 0.25, 0.25]], "relaxed_in": "r²SCAN", "starting_structure": "a measured one from the Crystallography Open Database"}, "values": {"formation_energy_by_the_RPA_in_eV_per_atom": -1.03, "cohesive_energy_by_the_RPA_in_eV_per_atom": 2.95}, "notes_on_the_results": {"notes": ["Formation energy by the RPA: −1.03 ± 0.03 eV per atom, from hcp Zn (space group P6_3/mmc) and orthorhombic S₈ (space group Fddd), whose energies were found beforehand. That form of S is over our size limit for this set-up of the RPA, so its energy is taken as that of rhombohedral S₆ (space group R-3), less the 40 meV per atom by which r²SCAN+rVV10 puts that above it. Solid Zn and S are as r²SCAN+rVV10 relaxed them.", "r²SCAN itself gives a formation energy of −0.982 eV per atom.", "Cohesive energy by the RPA: 2.95 ± 0.07 eV per atom, from free atoms, without zero-point motion. For comparison, it gives 1.11 for hcp Zn and 2.73 for orthorhombic S₈, in eV per atom.", "r²SCAN itself gives a cohesive energy of 3.19 eV per atom."], "on_the_method": {"uncertainty_of_the_calculation": {"formation energy": "0.03 eV per atom", "cohesive energy": "0.07 eV per atom"}}}, "run_times": {"this_calculation": ["Choice of k-meshes: 2 s on 4 vCPUs (Intel Xeon).", "VASP, r²SCAN ground state, 4 runs (2 atoms): from 9 s (3×3×3 k-mesh) to 33 s (864 k-points) on 16 vCPUs, summing to 65 s.", "VASP, RPA@r²SCAN total energy with its ground state (2 atoms, 4×4×4 k-mesh, 540 eV cutoff, all bands, 360 eV response cutoff): 4.5 min on 16 vCPUs (AMD EPYC).", "VASP, RPA@r²SCAN total energy at reduced cutoffs with its ground state, 2 runs (2 atoms, 400 eV cutoff, bands to 220 eV, 150 eV response cutoff): 64 s (4×4×4 k-mesh) and 76 s (5×5×5 k-mesh) on 16 vCPUs (AMD EPYC).", "Together these used 2.1 vCPU-hours."]}}